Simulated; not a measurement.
{"formula": "TaNb4Pt", "space_group": "P2_1/m", "property": "relaxed structure and formation energy", "method": {"name": "r²SCAN", "program": "dft", "known_error": "On alloys and other crystals with few anions or none in our tests, it missed measured formation enthalpies by 0.05 eV per atom and volumes by 1.5% on average. Its competing phases and elements may have used any of our builds. Put on one zero, their energies agreed within 0.13 meV per atom in nine of ten, but about one magnetic run in fifty ended in another state."}, "notes": ["The values with spin–orbit coupling rest on a further run, with no atom moved. All the others leave it out.", "The hull is built from a list of measured and predicted phases of these elements, in the same method. Most of those were relaxed by a learned potential and then loosely by DFT, which in a few left the potential's cell as it was.", "In our tests the cohesive energies of 22 transition metals missed by 0.4 eV per atom on average, and a compound carries its elements' errors in proportion.", "The states at the Fermi level are averaged over about 0.1 eV.", "A label such as Nb1 counts that element's sites, in the structure's order.", "The formation energy is relative to bcc Ta, bcc Nb and fcc Pt.", "Our list of phases has no other structure of this formula, so none was compared."], "values": {"formation_energy_eV_per_atom": -0.241, "energy_above_hull_meV_per_atom": 92, "cohesive_energy_eV_per_atom": 6.8, "band_gap_eV": 0.0, "states_at_fermi_level_per_eV_per_atom": 0.8, "unenhanced_sommerfeld_coefficient_mJ_per_K2_per_mol_of_atoms": 1.89, "density_g_per_cm3": 11.93, "volume_Å3_per_atom": 17.35, "magnetic_order": "none", "formation_energy_with_spin_orbit_eV_per_atom": -0.243, "band_gap_with_spin_orbit_eV": 0.0, "states_at_fermi_level_with_spin_orbit_per_eV_per_atom": 0.79, "dimensions_of_bonding": 3, "is_polar": false, "nearest_neighbours_Å": {"Ta–Pt": 2.77, "Nb–Nb": 2.8}, "neighbours": {"Ta": "2 Pt at 2.77 and 3.18 Å, 2 Ta at 2.80 Å and 10 Nb (5 at 2.84 to 2.87 and 5 at 3.24 to 3.32 Å)", "Nb1": "10 Nb (6 at 2.80 to 2.84 and 4 at 3.25 to 3.26 Å) and 4 Pt (2 at 2.85 and 2 at 3.28 Å)", "Nb2": "10 Nb (6 at 2.80 to 2.84 and 4 at 3.25 to 3.26 Å), 2 Pt at 2.82 and 3.24 Å and 2 Ta at 2.87 and 3.32 Å", "Nb3": "8 Nb (5 at 2.80 to 2.82 and 3 at 3.25 Å), 4 Ta (2 at 2.84 to 2.85 and 2 at 3.24 to 3.30 Å) and 2 Pt at 2.87 and 3.28 Å", "Pt": "2 Ta at 2.77 and 3.18 Å, 2 Pt at 2.80 Å and 10 Nb (5 at 2.82 to 2.87 and 5 at 3.24 to 3.28 Å)"}, "lowest_mixture_of_other_formulas": [{"formula": "Nb13Pt3", "space_group": "Fm-3", "share_of_atoms": 0.462, "formation_energy_eV_per_atom": -0.37, "structure_is_from": "our own calculations"}, {"formula": "Nb7Pt", "space_group": "F4_132", "share_of_atoms": 0.333, "formation_energy_eV_per_atom": -0.252, "structure_is_from": "our own calculations"}, {"formula": "Ta13Pt3", "space_group": "Pmmm", "share_of_atoms": 0.205, "formation_energy_eV_per_atom": -0.381, "structure_is_from": "our own calculations"}], "energy_above_that_mixture_meV_per_atom": 92}, "structure": {"cell": {"a": 2.797, "b": 9.334, "c": 7.974, "beta": 90.02}, "sites": [["Ta", "2e", 0.0133, 0.25, 0.4944], ["Nb", "2a", 0, 0, 0], ["Nb", "2e", 0.3344, 0.25, 0.8357], ["Nb", "4f", 0.3343, 0.504, 0.3334], ["Pt", "2e", 0.6716, 0.25, 0.1688]], "relaxed_in": "r²SCAN", "before_relaxation": {"source": "a calculated one from the Alexandria database", "space_group": "P2_1/m", "cell": {"a": 2.813, "b": 9.365, "c": 8.026, "beta": 90.07}, "sites": [["Ta", "2e", 0.0125, 0.25, 0.4946], ["Nb", "2a", 0, 0, 0], ["Nb", "2e", 0.3347, 0.25, 0.8356], ["Nb", "4f", 0.3335, 0.504, 0.3337], ["Pt", "2e", 0.6718, 0.25, 0.1687]]}}, "notes_on_the_results": {"notes": ["DFT reaches this structure both by itself and after a learned potential has taken the relaxation's first steps. No distortion of lower symmetry was looked for, except any that an order of spins or orbitals brings, so the crystal may be unstable against one.", "No lower state came from starting with parallel or opposed spins."]}, "run_times": {"relaxation_and_ground_state": ["The learned potential PET-MAD, first guess at the structure, which DFT may not use (12 atoms): 12 s on 4 vCPUs (AMD EPYC).", "r²SCAN single point, 6 runs (12 atoms): from 14 s (180 k-points, light settings) to 19 s (48 k-points, spin-polarised) on 4 vCPUs (AMD EPYC), summing to 97 s.", "r²SCAN single point, 17 runs: from 9 s (12 atoms, 162 k-points, spin-polarised, light settings) to 30 s (24 atoms, 90 k-points, spin-polarised, light settings) on 16 vCPUs, summing to 4.2 min.", "r²SCAN relaxation, 2 runs (12 atoms): 9 s (90 k-points, 5 steps) and 17 s (180 k-points, 7 steps) on 16 vCPUs.", "r²SCAN single point with band energies (12 atoms, 240 k-points, bands at 318 k-points): 20 s on 16 vCPUs (AMD EPYC).", "r²SCAN single point with density of states (12 atoms, 108 k-points, 864-point k-mesh for the density of states): 8 s on 16 vCPUs (AMD EPYC).", "r²SCAN+SOC single point with density of states (12 atoms, 108 k-points, 864-point k-mesh for the density of states): 62 s on 16 vCPUs (AMD EPYC).", "Together these used 1.8 vCPU-hours."]}}